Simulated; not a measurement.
{"title": "GeCl₃* → GeCl₂* + Cl*, at the two atoms of one dimer (Ge–GeCl₃ and Ge–Cl) on Si(001)-2×1, with its top layer of Ge", "sort": "decomposition of an adsorbed fragment", "process": "epitaxy on Si from the vapour, or its doping, pretreatment or contamination", "equation": "GeCl₃* → GeCl₂* + Cl*", "surface": "Si(001)-2×1, with its top layer of Ge: rows of dimers, eight to a cell. It is clean but for the reacting site. The site is the two atoms of one dimer (Ge and Ge), of which the first bears GeCl₃ and the second Cl. In the equation, * marks a group on the surface.", "series": [{"series": "decomposition of an adsorbed fragment, as the reaction changes (crystal: Si; face: (001)-2×1; cover of the other sites: none; site: the two atoms of one dimer; other atom's group: Cl; top layers: with its top layer of Ge)", "what_changes": "the reaction", "here": "GeCl₃* → GeCl₂* + Cl*, at the two atoms of one dimer (Ge–GeCl₃ and Ge–Cl)"}, {"series": "decomposition of an adsorbed fragment, as the top layers change (reaction: GeCl₃* → GeCl₂* + Cl*; crystal: Si; face: (001)-2×1; cover of the other sites: none; site: the two atoms of one dimer; other atom's group: Cl)", "what_changes": "the top layers", "here": "with its top layer of Ge, at the two atoms of one dimer (Ge–GeCl₃ and Ge–Cl)"}], "method": {"slab": "The slab has 7 atomic layers, and was built at the bulk's r²SCAN+rVV10 lattice constants. Its lowest two layers are held, as is the underside's ending of H. The top's reconstruction and cover were chosen, and weren't tested against others. For this record DFT relaxed all but the 64 held atoms of the slab's 149 (Ge₁₇Si₉₆H₃₂Cl₄), in a periodic cell of 15.37 by 15.37 Å at 90° (2.36 nm²) that is 25 Å high.", "dft": "Plane-wave PAW DFT in our DFT code, with a cutoff of 510 eV (around which the plane waves fade out), the single k-point (0.25, 0.25), Gaussian smearing of 0.02 eV and a dipole correction. Structures were converged on r²SCAN+rVV10's own forces, to 0.03 eV/Å unless a doubt says otherwise, by our optimiser, in which a learned potential only chooses the next point. Each energy is then a single point with a search for lower electronic states, magnetic ones included. The values in HSE06-D3(BJ), rev-vdW-DF2 and RPBE are such single points on r²SCAN+rVV10's structures, and not those methods' own minima or saddles. RPBE has no dispersion term, so can put a state that dispersion binds, as it does a large adsorbed molecule, far too high.", "search": "Paths were searched with the potential PET-MAD (PET-MAD-S 1.6, learned from r²SCAN without spin), with D3(BJ) added. From 16 choices of reacting atoms it relaxed 111 poses with the bonds half made, tried to climb from 18 of them to saddles, and drove the bonds from 26 other starts, and found 3 paths, repeats included. The choices were of these sorts: the group's Cl moves to a surface Ge atom that is two bonds from its site, and its Ge atom bonds to a surface Ge atom that is bonded to its site; the group's Cl moves to a surface Ge atom that is two bonds from its site, and its Ge atom bonds to a surface Ge atom that is two bonds from its site; the group's Cl moves to a surface Ge atom that is two bonds from its site, and its Ge atom bonds to a surface Ge atom that is three or more bonds from its site; the group's Cl moves to a surface Ge atom that is three or more bonds from its site, and its Ge atom bonds to a surface Ge atom that is bonded to its site; the group's Cl moves to a surface Ge atom that is three or more bonds from its site, and its Ge atom bonds to a surface Ge atom that is two bonds from its site; the group's Cl moves to a surface Ge atom that is three or more bonds from its site, and its Ge atom bonds to a surface Ge atom that is three or more bonds from its site. One of the lowest paths was then tried in DFT. Each saddle has a negative curvature in DFT, and was followed down on both sides. A lower path, or another reaction altogether, may exist.", "zero_point_terms": "They are harmonic, from the vibrations of 13 atoms at and around the reacting bonds, with all the others held. Each is for r²SCAN+rVV10's own states, and needn't suit a method whose value is between others.", "warnings": "The optimiser's points go through the program's interface for dynamics, which can warn of a trajectory's energy whenever the search jumps to an unrelated structure. A real change of electronic state at a given structure shows against its single point, and is then listed as a doubt."}, "known_errors": ["This sort of step missed our check against measurements. Against a barrier that we estimated from the measured lifetime of SiH₃ on Si(001) and an assumed prefactor, with zero-point terms added and the lowest of our mechanisms, r²SCAN+rVV10 was 0.34 eV too low (36% of its size). On the same structures the error was 0.34 eV (37%) in HSE06-D3(BJ), 0.53 eV (56%) in rev-vdW-DF2, 0.40 eV (43%) in RPBE.", "In 94 random steps of this kind, a second search with two to four times the tries found a path more than 0.1 eV lower, or one with no barrier, in 6, where barriers averaged 1.0 eV. Six slower ones hadn't ended, and neither search can find a mechanism that wasn't among its routes.", "On our structures, mostly of non-metals, VASP's single points repeated 133 of r²SCAN+rVV10's barriers to 0.008 eV on average (1% of their mean size), and 159 reaction energies to 0.012 eV (1%). A finer k-mesh moved such values by under 0.01 eV on average (under 1%), and by 0.17 eV at most.", "Energies are electronic ones, extrapolated to no smearing, with no zero-point, thermal or entropy terms and no spin–orbit coupling. They hold for this slab and coverage, and the slab's size wasn't varied for this case."], "doubts": ["Some of these results are doubtful; see the notes after them."], "reacting_bonds": {"site_and_mechanism": "the group's Cl moves to a surface Ge atom that is two bonds from its site, and its Ge atom bonds to a surface Ge atom that is two bonds from its site", "bonds_to_form": ["Cl148–Ge7", "Ge146–Ge15"], "bonds_to_break": ["Ge146–Cl148"]}, "outcome": "One saddle was found on the path.", "values": [{"quantity": "barrier", "definition": "The energy of the saddle less that of the surface before the step. The path itself starts 0.06 eV above the latter, and no barrier between those two was calculated.", "eV": {"r²SCAN+rVV10": 0.68, "HSE06-D3(BJ)": 0.71, "rev-vdW-DF2": 0.53, "RPBE": 0.63}, "agreement": "The slab's 3 methods with dispersion span 0.18 eV, or 26% of r²SCAN+rVV10's value.", "zero_point_term_to_add_eV": {"r²SCAN+rVV10": -0.01}}, {"quantity": "reverse barrier", "definition": "The energy of the saddle less that of the path's end.", "eV": {"r²SCAN+rVV10": 0.89, "HSE06-D3(BJ)": 0.83, "rev-vdW-DF2": 0.46, "RPBE": 0.53}, "agreement": "The slab's 3 methods with dispersion span 0.43 eV, or 48% of r²SCAN+rVV10's value.", "zero_point_term_to_add_eV": {"r²SCAN+rVV10": -0.02}}, {"quantity": "reaction energy", "definition": "The energy of the path's end less that of the surface before the step. It's negative where the step releases energy. The product is the minimum in which this path ends, relaxed again from a start with unpaired spins, and may not be the lowest.", "eV": {"r²SCAN+rVV10": -0.21, "HSE06-D3(BJ)": -0.12, "rev-vdW-DF2": 0.06, "RPBE": 0.1}, "agreement": "The slab's 3 methods with dispersion disagree on the sign, and span 0.27 eV, or 129% of r²SCAN+rVV10's value. RPBE, without dispersion, has the opposite sign to r²SCAN+rVV10.", "zero_point_term_to_add_eV": {"r²SCAN+rVV10": 0.01}}, {"quantity": "reaction energy to the lowest product found", "definition": "The same equation's energy, to the lowest product of a separate search over sites and conformers, which a learned potential proposed and DFT relaxed. No path to that product was calculated. This case's series take this value. Its route or site, before it relaxed: the group's Cl moves to a surface Ge atom that is three or more bonds from its site, and its Ge atom bonds to a surface Ge atom that is two bonds from its site. In it Ge15 is bonded to Si27, Si31, Ge16 and Ge146; Ge16 is bonded to Cl149, Si28, Si32 and Ge15; Ge146 is bonded to Cl148, Cl147, Ge11 and Ge15; Cl149 is bonded to Ge16.", "eV": {"r²SCAN+rVV10": -0.47, "HSE06-D3(BJ)": -0.44, "rev-vdW-DF2": -0.37, "RPBE": -0.31}, "agreement": "The slab's 3 methods with dispersion agree on the sign, and span 0.10 eV, or 21% of r²SCAN+rVV10's value. RPBE, without dispersion, has the same sign as r²SCAN+rVV10."}], "rate_constants": {"about": "log₁₀ of rates in s⁻¹ over one saddle at one site, by harmonic transition-state theory. Each takes its method's energies, and r²SCAN+rVV10's quantum vibrations of the atoms that the zero-point terms cover, with those under 50 cm⁻¹ raised to that. The spread is that of the methods with dispersion. It isn't the whole error, since tunnelling, other paths, anharmonic motion and the other atoms' entropy are left out. None is given where a barrier is too low for the theory, or from a molecule that the method binds by under 3kT. They haven't been checked against measurements, and aren't rates of growth or etching.", "tables": [{"of": "From the surface before the step over the saddle.", "rates": [{"celsius": 400, "log10_per_second": {"r²SCAN+rVV10": 7.9, "HSE06-D3(BJ)": 7.7, "rev-vdW-DF2": 9.1, "RPBE": 8.3}, "spread_in_decades": 1.4}, {"celsius": 600, "log10_per_second": {"r²SCAN+rVV10": 9.1, "HSE06-D3(BJ)": 8.9, "rev-vdW-DF2": 10.0, "RPBE": 9.4}, "spread_in_decades": 1.1}, {"celsius": 800, "log10_per_second": {"r²SCAN+rVV10": 9.8, "HSE06-D3(BJ)": 9.7, "rev-vdW-DF2": 10.5, "RPBE": 10.1}, "spread_in_decades": 0.8}, {"celsius": 1000, "log10_per_second": {"r²SCAN+rVV10": 10.3, "HSE06-D3(BJ)": 10.2, "rev-vdW-DF2": 10.9, "RPBE": 10.5}, "spread_in_decades": 0.7}]}, {"of": "Backwards from the path's end over the saddle.", "rates": [{"celsius": 400, "log10_per_second": {"r²SCAN+rVV10": 6.6, "HSE06-D3(BJ)": 7.0, "rev-vdW-DF2": 9.7, "RPBE": 9.2}, "spread_in_decades": 3.1}, {"celsius": 600, "log10_per_second": {"r²SCAN+rVV10": 8.1, "HSE06-D3(BJ)": 8.4, "rev-vdW-DF2": 10.5, "RPBE": 10.1}, "spread_in_decades": 2.4}, {"celsius": 800, "log10_per_second": {"r²SCAN+rVV10": 9.0, "HSE06-D3(BJ)": 9.3, "rev-vdW-DF2": 11.0, "RPBE": 10.7}, "spread_in_decades": 2.0}, {"celsius": 1000, "log10_per_second": {"r²SCAN+rVV10": 9.7, "HSE06-D3(BJ)": 9.9, "rev-vdW-DF2": 11.4, "RPBE": 11.1}, "spread_in_decades": 1.7}]}]}, "states": {"about": "All of these are r²SCAN+rVV10's, unless a key names another method. An atom's number is its place in the cell, and a bonded neighbour is any atom within about 1.3 times the sum of the covalent radii, which at a saddle can be a mere contact. Energies count from the surface before the step, with any arriving gas far away. An imaginary wavenumber is from DFT's curvature along a direction that the optimiser's model gave, so its size is a lower limit. Bader's charges are left out where their basins were doubtful, and on a slab with covalent bonds between like atoms, where their signs can mislead. Löwdin's are on another scale, and are too positive by the electrons that their orbitals miss, as their mean shows. Atoms' moments are Hirshfeld's. A slab's gap and edges are those of the whole thin slab at its k-points, surface states and underside included, so they aren't the material's own. Those points omit Γ, so they can overstate even the slab's gap, and serve only to compare states. The dipole is the whole cell's, and is positive where its positive end is on top.", "in_order": [{"state": "the surface before the step", "is": "a minimum", "energy_eV": 0.0, "lengths_Å": {"Cl148–Ge7": 4.35, "Ge146–Ge15": 4.71, "Ge146–Cl148": 2.15}, "bonded_neighbours_Å": {"Ge7": "Si19 2.37, Si23 2.37, Ge8 2.51", "Ge15": "Si31 2.37, Si27 2.38, Ge16 2.51", "Ge146": "Cl148 2.15, Cl149 2.15, Cl147 2.19, Ge11 2.41", "Cl148": "Ge146 2.15"}, "loewdin_charges_e": {"Ge7": 0.2, "Ge15": 0.2, "Ge146": 0.8, "Cl148": -0.22, "mean of all atoms": 0.04}, "gap_eV": {"r²SCAN+rVV10": 0.92, "HSE06-D3(BJ)": 1.34}, "band_edges_from_the_vacuum_eV": {"r²SCAN+rVV10": {"highest_filled": -5.71, "lowest_empty": -4.79}, "HSE06-D3(BJ)": {"highest_filled": -5.89, "lowest_empty": -4.55}}, "dipole_e_Å": -0.55}, {"state": "the path's start", "is": "a minimum", "energy_eV": 0.06, "lengths_Å": {"Cl148–Ge7": 2.56, "Ge146–Ge15": 4.97, "Ge146–Cl148": 2.31}}, {"state": "the saddle", "is": "a saddle", "energy_eV": 0.68, "lengths_Å": {"Cl148–Ge7": 2.24, "Ge146–Ge15": 3.82, "Ge146–Cl148": 3.66}, "angles_deg": {"Ge146–Cl148–Ge7": 104, "Cl148–Ge146–Ge15": 153}, "imaginary_wavenumber_per_cm": 78, "bonded_neighbours_Å": {"Ge7": "Cl148 2.24, Si23 2.38, Si19 2.42, Ge8 2.57", "Ge15": "Si27 2.43, Si31 2.49, Ge16 2.50", "Ge146": "Cl149 2.13, Cl147 2.16, Ge11 2.48", "Cl148": "Ge7 2.24"}, "loewdin_charges_e": {"Ge7": 0.24, "Ge15": -0.16, "Ge146": 0.73, "Cl148": -0.29, "mean of all atoms": 0.04}, "gap_eV": {"r²SCAN+rVV10": 0.85, "HSE06-D3(BJ)": 1.22}, "dipole_e_Å": -0.37}, {"state": "the path's end", "is": "a minimum", "energy_eV": -0.21, "lengths_Å": {"Cl148–Ge7": 2.18, "Ge146–Ge15": 2.55, "Ge146–Cl148": 5.78}, "bonded_neighbours_Å": {"Ge7": "Cl148 2.18, Si23 2.39, Si19 2.39, Ge8 2.52", "Ge15": "Si27 2.38, Si31 2.45, Ge16 2.51, Ge146 2.55", "Ge146": "Cl149 2.16, Cl147 2.19, Ge11 2.52, Ge15 2.55", "Cl148": "Ge7 2.18"}, "loewdin_charges_e": {"Ge7": 0.28, "Ge15": -0.04, "Ge146": 0.6, "Cl148": -0.25, "mean of all atoms": 0.04}, "moments_muB": {"cell": 0.0, "Ge8": 0.53, "Ge16": -0.52}, "gap_eV": {"r²SCAN+rVV10": 0.79, "HSE06-D3(BJ)": 1.12}, "dipole_e_Å": -0.7}]}, "structures": {"about": "Positions in Å of the reacting groups and the atoms that hold them, with the vacuum along +z. The slab is periodic in its plane, so two bonded atoms may be printed a cell apart. The minima and saddles are r²SCAN+rVV10's.", "the path's start": "Ge7 8.58 3.87 14.80; Ge8 11.05 3.89 15.46; Ge11 8.36 7.67 14.84; Ge15 8.06 11.57 15.41; Ge16 10.43 11.56 14.67; Si19 7.74 1.83 13.85; Si23 7.79 5.75 13.57; Si27 7.74 9.74 13.81; Si31 7.77 13.46 13.85; Ge146 7.35 6.90 16.94; Cl147 5.20 7.26 17.06; Cl148 7.38 4.58 16.95; Cl149 8.07 7.30 18.91", "the saddle": "Ge7 8.50 3.85 15.02; Ge8 11.03 3.88 15.48; Ge11 8.42 7.68 14.69; Ge15 8.07 11.46 15.35; Ge16 10.47 11.55 14.67; Si19 7.76 1.85 13.88; Si23 7.76 5.66 13.65; Si27 7.76 9.73 13.68; Si31 7.76 13.44 13.89; Ge146 7.44 8.04 16.94; Cl147 5.28 8.17 17.07; Cl148 7.42 4.39 16.91; Cl149 8.11 7.97 18.96", "the path's end": "Ge7 8.30 3.81 14.99; Ge8 10.81 3.85 15.06; Ge11 8.37 7.83 15.03; Ge15 8.28 11.40 15.00; Ge16 10.80 11.48 15.01; Si19 7.75 1.79 13.81; Si23 7.73 5.82 13.84; Si27 7.82 9.59 13.52; Si31 7.73 13.52 13.91; Ge146 7.75 9.59 16.72; Cl147 5.60 9.39 17.08; Cl148 7.48 3.83 17.01; Cl149 8.65 9.65 18.69"}, "notes_on_the_results": {"doubts": ["A further relaxation, which began with an unpaired electron on each lone dangling bond, lowered the path's end by 0.08 eV in r²SCAN+rVV10, and the values use that form. The way to it wasn't calculated, and any other state with two such bonds may be too high by about as much."]}, "run_times": ["relaxations with the learned potential PET-MAD and D3(BJ) (149 atoms): 43 s on 8 vCPUs (AMD EPYC).", "r²SCAN+rVV10 relaxation in our DFT code, with the learned potential PET-MAD choosing the steps, 10 runs (149 to 151 atoms): 69 to 904 s each on 16 vCPUs (AMD EPYC, Intel Xeon).", "r²SCAN+rVV10 single point in our DFT code, with a search for lower electronic states, 14 runs (149 atoms): 121 to 592 s each on 16 vCPUs (AMD EPYC, AMD EPYC 9755, Intel Xeon, Intel Xeon Platinum 8488C).", "search for the step's paths with the learned potential PET-MAD and D3(BJ) (149 atoms): 9,759 s on 16 vCPUs (AMD EPYC).", "r²SCAN+rVV10 search for saddles and their ends in our DFT code, with the learned potential PET-MAD choosing the steps, 2 runs (149 atoms): 640 to 1,413 s each on 16 vCPUs (AMD EPYC, Intel Xeon).", "rev-vdW-DF2 single point in our DFT code, with a search for lower electronic states, 2 runs (149 atoms): 99 to 173 s each on 16 vCPUs (AMD EPYC, Intel Xeon).", "RPBE single point in our DFT code, with a search for lower electronic states, 2 runs (149 atoms): 136 to 149 s each on 16 vCPUs (AMD EPYC 9755, Intel Xeon).", "HSE06-D3(BJ) single point in our DFT code, with a search for lower electronic states, 2 runs (149 atoms): 33 to 37 s each on one H100.", "rev-vdW-DF2 single points on 2 structures in our DFT code, with a search for lower electronic states, 2 runs (149 atoms): 270 to 530 s each on 16 vCPUs (AMD EPYC, Intel Xeon).", "RPBE single points on 2 structures in our DFT code, with a search for lower electronic states, 2 runs (149 atoms): 218 to 302 s each on 16 vCPUs (AMD EPYC).", "HSE06-D3(BJ) single points on 2 structures in our DFT code, with a search for lower electronic states, 2 runs (149 atoms): 47 to 70 s each on one H100.", "r²SCAN+rVV10 force constants by finite differences in our DFT code, 5 runs (149 atoms): 1,029 to 3,657 s each on 16 vCPUs (AMD EPYC, Intel Xeon).", "search for the lowest product with the learned potential PET-MAD and D3(BJ) (149 atoms): 571 s on 16 vCPUs (AMD EPYC)."]}